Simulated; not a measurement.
{"formula": "HfNbGaC", "space_group": "P-3m1", "property": "plasma frequency and Fermi velocity", "method": {"name": "r²SCAN", "program": "The DFT code and BoltzTraP2 26.3.1", "known_error": "In our tests on 28 metals, its plasma frequencies missed the measured ones by 13% in the median and were mostly too high, most of all in the magnets Fe and FeSn, at 1.7 and 2.6 times the measured."}, "notes": ["BoltzTraP2 interpolated the bands from 4197 irreducible k-points. The sums over the Fermi surface are at 300 K, without spin–orbit coupling. The plasma frequency is Drude's, unscreened. All electrons are taken to have one mean free path λ, which isn't calculated. Correlations that make electrons heavier are left out."], "values": {"plasma_frequency_eV": 3.0, "rms_fermi_velocity_1e5_m_per_s": 4.35, "resistivity_times_mean_free_path_1e-16_ohm_m2": 25.6, "lowest_plasma_frequency_eV": 2.97, "highest_plasma_frequency_eV": 3.02, "resistivity_times_mean_free_path_along_best_axis_1e-16_ohm_m2": 25.3, "resistivity_times_mean_free_path_along_worst_axis_1e-16_ohm_m2": 26.1}, "structure": {"cell": {"a": 3.209, "c": 13.731}, "sites": [["Hf", "2d", "1/3", "2/3", 0.0924], ["Nb", "2d", "1/3", "2/3", 0.4136], ["Ga", "2d", "1/3", "2/3", 0.7442], ["C", "1a", 0, 0, 0], ["C", "1b", 0, 0, 0.5]], "relaxed_in": "r²SCAN", "starting_structure": "a calculated one, made by putting other elements into a structure from the Materials Project or the Crystallography Open Database and relaxing it with the learned potential PET-OMat"}, "ground_state": {"method": "r²SCAN", "program": "dft", "energy_above_hull_meV_per_atom": 35, "magnetic_order": "none"}, "notes_on_the_results": {"notes": ["The plasma frequency is 3.02 eV in the ab plane and 2.97 along c, with a root mean square of 3.00. On their own k-mesh, these sums have 0.28 states per eV and atom at the Fermi level.", "The resistivity times λ is 25.3 × 10⁻¹⁶ Ω m² in the ab plane and 26.1 along c, with a harmonic mean of 25.6."]}, "run_times": {"this_property": ["r²SCAN single point with band energies (8 atoms, 432 k-points, bands at 100 k-points): 16 s on 4 vCPUs (AMD EPYC).", "r²SCAN single point with band energies, 9 runs (8 atoms, 432 k-points): from 8 s (bands at 198 k-points) to 31 s (bands at 2,098 k-points) on 16 vCPUs (AMD EPYC), summing to 2.3 min.", "BoltzTraP2, band interpolation and Boltzmann transport, 4 runs (8 atoms, 6 bands): from 5 s (198 irreducible k-points) to 11 s (1,286 irreducible k-points) on 4 vCPUs (Intel Xeon), summing to 27 s.", "BoltzTraP2, band interpolation and Boltzmann transport (8 atoms, 6 bands, 4,197 irreducible k-points): 63 s on 32 vCPUs (Intel Xeon).", "Together these used 74 vCPU-minutes."]}}